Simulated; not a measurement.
{"formula": "PdZrF6", "space_group": "R-3", "property": "orbital make-up of the electronic states", "method": {"name": "r²SCAN, with Löwdin's projections of the states", "program": "our DFT code", "known_error": "In our tests on 61 crystals, our DFT code and VASP agreed within 0.05 eV on a centre and 1 point on a share nine times in ten, but another choice of orbitals often changes a share by 10 to 60% of itself, and typically moves a centre by 0.1 eV, or by 0.3 for an early metal's d and 0.7 for a metal's p."}, "notes": ["Our DFT code projects the states on free atoms' orbitals, made orthogonal by Löwdin's method, and our own script averages over energy, so counts and shares are approximate.", "A shell's centre is the mean energy of the middle 80% of its filled states, over all its element's atoms, and its marks are the means around their 10% and 90% points. Its count includes its share of the bonds, so a formally empty shell has one too.", "What a shell has below the lowest energy that is counted, as in the 2s bands of N, O and F, is left out, so its count can be short.", "Energies are from the valence-band top, and states are counted down to −12 eV. A shell may have gaps between its marks, so its centre is a mean and needn't be a level. Weight in a distant band can pull a mark far out, and the centre too.", "The shares of the highest filled and the lowest empty state are means over any states that are degenerate with them. Those within 0.3 eV can differ, since a flatter band nearby can outweigh that state.", "The rest of the states lies in shells that aren't named, such as most elements' outer s, or in no orbital, as between the atoms. Most metals' empty p shells aren't projected on, so their neighbours' counts and shares take in part of that weight.", "The remaining notes are on the crystal's structure and ground state.", "r²SCAN can choose the wrong magnetic order, or give one to a crystal that really has none."], "caution": "The crystal's structure or ground state is in some doubt; see the notes after the results.", "structure": {"cell": {"a": 5.379, "c": 14.744}, "sites": [["Pd", "3a", 0, 0, 0], ["Zr", "3b", 0, 0, 0.5], ["F", "18f", 0.0121, 0.3808, 0.2461]], "relaxed_in": "r²SCAN", "starting_structure": "a calculated one from the Materials Project"}, "values": {"filled_shells": {"Pd 4d": {"electrons_per_atom": 8.2, "centre_eV": -1.25, "lower_mark_eV": -4.7, "upper_mark_eV": -0.1}, "Zr 4d": {"electrons_per_atom": 1.5, "centre_eV": -4.43, "lower_mark_eV": -5.6, "upper_mark_eV": -2.5}, "F 2p": {"electrons_per_atom": 5.6, "centre_eV": -3.47, "lower_mark_eV": -5.0, "upper_mark_eV": -2.2}}, "shares_within_0.3_eV_of_the_valence_band_top_percent": {"Pd 4d": 70, "F 2p": 26, "Zr 4d": 1, "the rest": 3}, "shares_within_0.3_eV_of_the_conduction_band_bottom_percent": {"Pd 4d": 77, "F 2p": 16, "Zr 4d": 3, "the rest": 4}, "shares_of_the_highest_filled_state_percent": {"Pd 4d": 59, "F 2p": 37, "the rest": 4}, "shares_of_the_lowest_empty_state_percent": {"Pd 4d": 77, "F 2p": 14, "Zr 4d": 4, "the rest": 5}}, "ground_state": {"method": "r²SCAN", "program": "our DFT code", "energy_above_hull_meV_per_atom": 40, "magnetic_order": "antiferromagnetic"}, "notes_on_the_results": {"notes": ["The remaining notes are on the crystal's structure and ground state.", "Without a U, the gap in r²SCAN of a compound with moments on an open d shell can be several times too narrow."]}, "run_times": {"this_property": ["Our DFT code, r²SCAN single point with density of states (16 atoms, 90 k-points, 924-point k-mesh for the density of states, spin-polarised): 53 s on 16 vCPUs (AMD EPYC)."]}}